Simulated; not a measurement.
{"formula": "Y3ScO6", "space_group": "R-3", "property": "refractive index and optical absorption", "method": {"name": "r²SCAN by independent particles, moved to HSE06's gap, without excitons, local fields, phonons or spin–orbit coupling", "program": "dft", "known_error": "In our tests on 54 crystals with direct gaps over 1.2 eV, it missed the refractive index measured below the gap by 3% on average, while Abbe numbers were about a quarter too high, and absorption near the edge was often only half the measured."}, "notes": ["The onsets share the error of HSE06's gap. In our tests on 19 crystals other than halides to which it gave over 6 eV, HSE06 missed the measured gap, mostly an edge of absorption, by 0.65 eV on average, and was usually too narrow.", "The remaining notes are on the crystal's structure and ground state.", "The gap in r²SCAN is typically 20 to 30% too narrow, by our tests."], "values": {"refractive_index_at_long_wavelengths": 1.91, "electronic_permittivity": 3.65, "refractive_index_at_589_nm": 1.94, "refractive_index_at_589_nm_by_polarisation": {"across c": 1.94, "along c": 1.93}, "birefringence_at_long_wavelengths": 0.007, "birefringence_at_589_nm": 0.007, "abbe_number": 44, "onset_of_direct_absorption_at_1_per_μm_eV": 6.28, "onset_above_band_gap_eV": 0.07, "onset_of_direct_absorption_at_10_per_μm_eV": 6.6, "direct_absorption_at_589_nm_per_μm": 0, "efficiency_of_an_ideal_solar_cell_0.5_μm_thick_by_direct_absorption_percent": 0.0}, "structure": {"cell": {"a": 9.444, "c": 10.956}, "sites": [["Y", "18f", 0.0412, 0.267, 0.2058], ["Sc", "3a", 0, 0, 0], ["Sc", "3b", 0, 0, 0.5], ["O", "18f", 0.0277, 0.1856, 0.8797], ["O", "18f", 0.0274, 0.2092, 0.4033]], "relaxed_in": "r²SCAN", "starting_structure": "a calculated one from the Materials Cloud three-dimensional crystals database, as copied in the data set Massive Atomic Diversity"}, "ground_state": {"method": "r²SCAN", "program": "dft", "energy_above_hull_meV_per_atom": 0, "magnetic_order": "none"}, "notes_on_the_results": {"notes": ["Every transition is moved up by 1.02 eV, which makes the least direct gap 6.22 eV, as in HSE06. That is also its band gap.", "The transition across r²SCAN's least direct gap, at Γ, is allowed: its Kane energy 2|p|²/m is 2.0 eV, as a mean over polarisations (3.0 across c and 0.00 along c). That is summed over the 2 transitions within about 0.03 eV of the lowest.", "Some polarisation reaches 1 per μm at 6.25 eV, and at 6.51 eV all of them do, a spread of 0.26 eV. By axis, it is first reached at 6.25 eV across c and 6.51 eV along c.", "Up to 13 eV, the mean ε₂, smoothed, has peaks of 5.4 at 8.0 eV and 5.9 at 9.9 eV."]}, "run_times": {"this_property": ["HSE06 single point with band energies (20 atoms, 3×3×3 k-mesh, bands at 4 k-points): 89 s on 16 vCPUs (AMD EPYC).", "r²SCAN single point with independent-particle optics, 2 runs (20 atoms, 54 k-points): 11 s (1 k-point for the optics, 79 empty bands) and 6.1 min (101 empty bands) on 4 vCPUs (AMD EPYC).", "Together these used 49 vCPU-minutes."]}}